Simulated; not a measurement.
{"formula": "BaB6", "space_group": "Pm-3m", "property": "relaxed structure and formation energy", "method": {"name": "r²SCAN", "program": "our DFT code", "known_error": "On alloys and other crystals with few anions or none in our tests, it missed measured formation enthalpies by 0.05 eV per atom and volumes by 1.5% on average. Its competing phases and elements may have used any of our builds. Put on one zero, their energies agreed within 0.13 meV per atom in nine of ten, but about one magnetic run in fifty ended in another state."}, "notes": ["A learned potential took the relaxation's first steps, and DFT finished it. No distortion of lower symmetry was looked for, except any that an order of spins or orbitals brings, so the crystal may be unstable against one.", "The hull is built from a list of measured and predicted phases of these elements, in the same method. Most of those were relaxed by a learned potential and then loosely by DFT, which in a few left the potential's cell as it was.", "The formation energy is relative to bcc Ba and α-rhombohedral B.", "The list of phases keeps few compounds that are far from stable, so others may well be bound, and the lowest mixture would then be lower.", "Our list of phases has no other structure of this formula, so none was compared."], "caution": "Some of these results are doubtful; see the notes after them.", "values": {"formation_energy_eV_per_atom": -0.503, "energy_above_hull_meV_per_atom": 0, "cohesive_energy_eV_per_atom": 6.1, "band_gap_eV": 0.0, "states_at_fermi_level_per_eV_per_atom": 0.01, "unenhanced_sommerfeld_coefficient_mJ_per_K2_per_mol_of_atoms": 0.02, "density_g_per_cm3": 4.32, "volume_Å3_per_atom": 11.1, "magnetic_order": "none", "dimensions_of_bonding": 3, "is_polar": false, "nearest_neighbours_Å": {"B–B": 1.76, "Ba–B": 3.14}, "neighbours": {"Ba": "24 B at 3.14 Å", "B": "5 B (1 at 1.76 and 4 at 1.78 Å) and 4 Ba at 3.14 Å"}, "lowest_mixture_of_other_formulas": [{"formula": "B", "share_of_atoms": 0.857}, {"formula": "Ba", "share_of_atoms": 0.143}], "energy_above_that_mixture_meV_per_atom": -503}, "measured": ["Measured at an unlisted temperature: a = 4.268 Å (Comptes Rendus Hebdomadaires des Seances de l'Academie des Sciences 234, 2621, 1952; COD 1009052). The relaxed volume is the same. In the measured cell, the relaxed fractional coordinates put every atom within 0.01 Å of its measured place.", "The measured hardness is 29.4 GPa, a Vickers hardness, under 0.29 N (quoted by Akopov, thesis, 2018).", "Measured: density 4.36 g/cm³ (cubic, 289 K).", "Measured: density 4.26 g/cm³ (CaB6 type).", "Measured: formation enthalpy -79.6 kcal/mol, or -0.493 eV/atom (298 K).", "Measured: formation enthalpy -79.6 kcal/mol (298 K).", "Measured: volume 11.11 Å³/atom (diffraction)."], "structure": {"cell": {"a": 4.268}, "sites": [["Ba", "1a", 0, 0, 0], ["B", "6f", 0.2058, 0.5, 0.5]], "relaxed_in": "r²SCAN", "before_relaxation": {"source": "a measured one from the Crystallography Open Database", "space_group": "Pm-3m", "cell": {"a": 4.268}, "sites": [["Ba", "1a", 0, 0, 0], ["B", "6f", 0.207, 0.5, 0.5]]}}, "repeats": [{"of": "relaxation and ground state", "report": ["VASP relaxed BaB₆ again in r²SCAN, from our DFT code's structure but with its own starting spins, with VASP's own PAW files and energies of the elements. Our DFT code's values are in brackets.", "It has space group Pm-3m, with a = 4.267 Å (4.268 Å), and no atom shifted by more than 0.002 Å within the cell.", "Formation energy: −0.505 eV per atom (−0.503).", "Volume: 11.10 Å³ per atom (11.10).", "Gap: 0.00 eV (0.00)."], "run_times": {"this_calculation": ["The learned potential PET-OMat, finite-difference Hessian to precondition DFT's relaxation, 2 runs (7 atoms): 11 s each on 4 vCPUs (AMD EPYC)."]}}], "notes_on_the_results": {"notes": ["The states at the Fermi level are averaged over about 0.1 eV. The mesh of k-points doesn't resolve so few, so they and the Sommerfeld coefficient are only rough.", "The relaxed crystal is itself among the listed phases, one from the Materials Project, and the Materials Project or the COD lists a sample in its space group.", "No moments survive from a start with parallel spins.", "Any gap is under 0.05 eV, as the valence and conduction bands touch or nearly do. They are at most 0.03 eV apart.", "Its bands, in r²SCAN, touch or overlap only slightly, and that functional can close a real gap."]}, "run_times": {"relaxation_and_ground_state": ["Our DFT code, r²SCAN single point, 4 runs (7 atoms): from 5 s (500 k-points) to 8 s (128 k-points, spin-polarised, light settings) on 4 vCPUs (AMD EPYC), summing to 24 s.", "Our DFT code, r²SCAN relaxation, 2 runs (7 atoms, 4 steps): 6 s (256 k-points) and 8 s (500 k-points) on 4 vCPUs (AMD EPYC).", "Our DFT code, r²SCAN single point with band energies, 6 runs (7 atoms, 250 k-points): from 5 s (bands at 10 k-points) to 15 s (bands at 339 k-points) on 4 vCPUs (AMD EPYC), summing to 53 s.", "Together these used 6.1 vCPU-minutes."]}}